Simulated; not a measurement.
{"formula": "LaPdSbO6", "space_group": "P312", "property": "point defect", "of": {"defect": "interstitial O"}, "method": {"name": "r²SCAN supercell at one k-point, searched from several starting structures in PBEsol, corrected for its size, and set against HSE06's band edges", "program": "VASP 6.6.1, with our DFT code for the band edges and the permittivity, and pydefect 0.10.1 for the correction"}, "notes": ["Charges from 0 to −2 were calculated, in a supercell of 72 atoms whose images lie 10.5 Å apart. There, at one mean-value k-point, away from Γ, VASP relaxed nine defect structures with PBEsol, and then, with r²SCAN, the best at each charge that the defect held. A relaxation stops, often at its first step in the second functional, once it is predicted to gain under 4 meV more in the first or 8 meV in the second, and that gain is counted. One that runs out of steps may have up to 50 meV left. The size correction (after Kumagai and Oba) uses a static permittivity of 12.9 to 15.3 by axis.", "The band edges are HSE06's, by our DFT code, 3.6 eV apart. Aligned by the mean electrostatic potential, HSE06's valence-band top lies 0.92 eV below r²SCAN's, and its conduction-band bottom 0.44 eV above r²SCAN's, whose gap is 2.19 eV with the supercell's settings. These values leave out spin–orbit coupling, which narrows the ground state's gap by 0.05 eV. Unless it is said below, a deep level stays put while those edges move, so its depth changes by that edge's shift.", "Each charge's spin was chosen at a k-point that splits degenerate levels, and in PBEsol unless another came close there, so a higher one may be the true one. Only its likeliest places were calculated, so a lower one may have been missed. Only the nearest neighbours are listed, so longer bonds may be left out.", "The remaining notes are on the crystal's structure and ground state.", "In our tests on compounds of Rh, Ir, Pd, Pt or Au with oxygen or a halogen, the gap in r²SCAN was typically 30 to 50% narrower than HSE06's, which may itself be too wide."], "caution": "Some of these results are doubtful; see the notes after them.", "structure": {"cell": {"a": 5.232, "c": 5.237}, "sites": [["La", "1a", 0, 0, 0], ["Pd", "1d", "1/3", "2/3", 0.5], ["Sb", "1f", "2/3", "1/3", 0.5], ["O", "6l", 0.3673, 0.0014, 0.7107]], "relaxed_in": "r²SCAN", "starting_structure": "a calculated one, made by putting other elements into a structure from the Materials Project or the Crystallography Open Database and relaxing it with the learned potential PET-OMat"}, "values": {"stable_charges": null, "transition_levels": null, "formation_energy_with_fermi_level_at_valence_band_top_eV": null, "formation_energy_with_fermi_level_in_mid_gap_eV": null}, "ground_state": {"method": "r²SCAN", "program": "our DFT code", "energy_above_hull_meV_per_atom": 0, "magnetic_order": "none"}, "notes_on_the_results": {"notes": ["The defect's levels aren't settled, since at a charge of −2 a run didn't finish or didn't settle.", "The study goes on without counting those runs of the defect, so none of the numbers below is settled. As the Fermi level rises through the gap, the defect's charge goes from 0 to −1, then −2. (0/−1) lies 2.85 eV above the valence-band top and 0.70 eV below the conduction-band bottom. (−1/−2) lies 2.98 eV above the valence-band top and 0.57 eV below the conduction-band bottom.", "At a charge of −2, it has 1 Pd at 1.96 Å, 1 Sb at 2.10 Å, 1 O at 2.35 Å and 1 La at 2.38 Å, and 3 O atoms have moved 0.7 to 0.9 Å away from it. At a charge of −1, with one unpaired electron and 63% of the atoms' spin on one Pd, it has 1 O at 1.49 Å. At a charge of 0, it has 1 O at 1.49 Å.", "Formation energy, not settled: 1.84 eV with the Fermi level in mid-gap (1.84 eV at the valence-band top and 0.57 eV at the conduction-band bottom), with a chemical potential, counted from the element at 0 K, of −0.51 eV for O, in equilibrium with solid LaSbO₄ from the Materials Project and solid PdO from the Materials Project. By these energies the crystal can't form from O₂ at 1000 K and 1 bar (−1.10 eV for O), so the growth that needs the least of that gas is taken, whether or not it is the best.", "At a charge of −1 the defect can capture a hole from the valence-band top, which frees 2.85 eV. Its luminescence isn't settled, since its levels aren't, so these numbers are only for information. The atoms then move, by 2.8 amu^½ Å in mass-weighted distance, and give 1.06 eV to phonons, so the emission peaks at 1.79 eV. Of that relaxation, 0.22 eV is the correction for the cell's size, mostly for the ions' polarisation beyond it. The motion and its forces are only those within the cell. By the forces that set off that motion, the phonons' mean energy is 50 meV, and so the Huang–Rhys factor is 21. That makes the band 0.54 eV wide at half its height in the cold, and 0.63 eV at 300 K. The two states' parabolas cross 0.76 eV up, which is the classical barrier to capture without light. Any error in HSE06's gap passes into these energies.", "At a charge of −2 at least one starting structure didn't settle, or rearranged the whole cell, and is left out. No run was made at a positive charge, since the search stops where PBEsol shows no level of the defect's own for more holes, so such a state isn't ruled out. Not every starting structure settled in the search for a distortion that traps a hole at a charge of −2, so a lower state at a charge of −1 may have been missed.", "These further numbers aren't settled. At a charge of −1 the search for a trapped hole found one that is bound by 2.23 eV, but without the hole that structure relaxes in PBEsol to 0.36 eV below the counted one at −2. The distortion that traps the hole costs 0.48 eV, so that its light would peak at 0.83 eV."], "on_the_method": {"known_error": "This sort of defect wasn't checked systematically, but donors' levels deeper than 0.1 eV were 0.4 eV from measured ones on average, and anion vacancies' 0.6 eV; formation energies were 0.5 eV off for Schottky and Frenkel pairs, nearly all in halides, and a like calculation of neutral oxygen vacancies was 0.8 eV off."}}, "run_times": {"this_property": ["Our DFT code, r²SCAN single point (9 atoms, 81 k-points): 6 s on 4 vCPUs (AMD EPYC).", "Our DFT code, HSE06 single point with band energies (9 atoms, 81 k-points, bands at 7 k-points): 1.8 min on 16 vCPUs (AMD EPYC).", "Our DFT code, r²SCAN single point with band energies (9 atoms, 6×6×6 k-mesh, bands at 4 k-points): 10 s on 4 vCPUs (AMD EPYC).", "Our DFT code, r²SCAN DFPT Γ-point phonons, permittivity and Born charges with their ground state (9 atoms, 5×5×5 k-mesh, further k-points of its own for the field's response): 99 s on 4 vCPUs (Intel Xeon Platinum 8259CL).", "pydefect, finite-size charge corrections, 17 runs: 2 to 4 s each on 4 vCPUs, summing to 43 s.", "Its runs, timed or not, include those on the perfect crystal, and any on an element, but not those behind its hull of competing phases."]}}